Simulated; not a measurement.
{"formula": "CuFeS2", "space_group": "I-42d", "property": "the optical frequencies, with the atoms that move in each", "method": {"name": "lattice dynamics at Γ, starting from the crystal as relaxed in MS2", "program": "VASP 6.6.1", "run_in": "MS2", "as_run": ["VASP calculated the vibrations at Γ from displacements in MS2, for the relaxed crystal, in its magnetic order."], "in_general": "The harmonic frequencies at the zone centre of the primitive cell are calculated in the ground state's own method and magnetic order, for a metal or an insulator. They leave out the longitudinal shift, anharmonicity and the rest of the zone, so they can't show that a crystal is stable. Against 15 or more crystals' measurements, r²SCAN's and HSE06's highest frequency was typically 2 or 3% off, more if soft. Our DFT code gives the force constants, or VASP the forces on displaced atoms, from which our own scripts take them. The scripts impose the crystal's symmetry and the acoustic sum rule, and find the modes."}, "notes": ["VASP calculated the vibrations at Γ from displacements in MS2, for the relaxed crystal, in its magnetic order."], "structure": {"cell": {"a": 5.262, "c": 10.361}, "sites": [["Cu", "4a", 0, 0, 0], ["Fe", "4b", 0, 0, 0.5], ["S", "8d", 0.2552, 0.25, 0.125]], "relaxed_in": "MS2", "starting_structure": "a measured one from the Crystallography Open Database"}, "values": {"lowest_optical_vibration_at_Γ_in_cm⁻¹": 74, "highest_vibration_at_Γ_without_the_longitudinal_shift_in_cm⁻¹": 365}, "notes_on_the_results": {"notes": ["Optical vibrations at Γ in cm⁻¹, each with the element that has the largest share of its kinetic energy: 74 (×2, 72% Cu), 89 (44% Cu), 91 (60% Cu), 101 (×2, 54% Fe), 184 (×2, 51% Cu), 193 (50% Fe), 272 (74% S), 275 (×2, 76% S), 291 (100% S), 299 (100% S), 325 (×2, 62% S), 334 (100% S), 342 (72% S), 355 (×2, 69% S), 365 (72% S). In a polar crystal these are the transverse frequencies.", "Each element's frequency in cm⁻¹, if one of its atoms moved in every primitive cell, all in step, with the other atoms held, as a root mean square over sites and directions: Cu 144, Fe 220 and S 283. The root mean square of all the frequencies at Γ, with the three acoustic ones as zero, is 240 cm⁻¹."]}, "run_times": {"this_calculation": ["VASP, MS2 forces in one displaced cell for Γ phonons, 12 runs (8 atoms, 245 k-points, spin-polarised): 8.2 to 19 min each on 16 vCPUs, summing to 2.4 h."]}}